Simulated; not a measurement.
{"formula": "In3Te", "space_group": "P6_3/mmc", "property": "relaxed structure and formation energy", "method": {"name": "r²SCAN+rVV10", "program": "dft"}, "notes": ["DFT took every step of the relaxation. No distortion of lower symmetry was looked for, except any that an order of spins or orbitals brings, so the crystal may be unstable against one.", "The values with spin–orbit coupling rest on a further run, with no atom moved. All the others leave it out.", "The hull is built from a list of measured and predicted phases of these elements, in the same method. Most of those were relaxed by a learned potential and then loosely by DFT, which in a few left the potential's cell as it was.", "The states at the Fermi level are averaged over about 0.1 eV.", "The formation energy is relative to fcc In and trigonal Te.", "Our list of phases has no other structure of this formula, so none was compared."], "caution": "Some of these results are doubtful; see the notes after them.", "structure": {"cell": {"a": 6.65, "c": 5.987}, "sites": [["In", "6h", 0.8334, 0.6668, 0.25], ["Te", "2c", "1/3", "2/3", 0.25]], "relaxed_in": "r²SCAN+rVV10", "before_relaxation": {"source": "a calculated one from the Alexandria database", "space_group": "P6_3/mmc", "cell": {"a": 6.758, "c": 6.02}, "sites": [["In", "6h", 0.8334, 0.6668, 0.25], ["Te", "2c", "1/3", "2/3", 0.25]]}}, "values": {"formation_energy_eV_per_atom": -0.051, "energy_above_hull_meV_per_atom": 169, "cohesive_energy_eV_per_atom": 2.66, "band_gap_eV": 0.0, "states_at_fermi_level_per_eV_per_atom": 0.38, "unenhanced_sommerfeld_coefficient_mJ_per_K2_per_mol_of_atoms": 0.9, "density_g_per_cm3": 6.84, "volume_Å3_per_atom": 28.66, "magnetic_order": "none", "formation_energy_with_spin_orbit_eV_per_atom": -0.047, "band_gap_with_spin_orbit_eV": 0.0, "states_at_fermi_level_with_spin_orbit_per_eV_per_atom": 0.39, "dimensions_of_bonding": 3, "is_polar": false, "nearest_neighbours_Å": {"In–In": 3.32, "In–Te": 3.32}, "neighbours": {"In": "8 In (2 at 3.32, 2 at 3.33 and 4 at 3.56 Å) and 4 Te (2 at 3.32 and 2 at 3.56 Å)", "Te": "12 In (6 at 3.32 and 6 at 3.56 Å) [TeIn₁₂ anticuboctahedron]"}, "lowest_mixture_of_other_formulas": [{"formula": "In4Te3", "space_group": "Pnnm", "share_of_atoms": 0.583, "formation_energy_eV_per_atom": -0.377, "structure_is_from": "the Materials Project"}, {"formula": "In", "share_of_atoms": 0.417}], "energy_above_that_mixture_meV_per_atom": 169}, "notes_on_the_results": {"notes": ["Through its 4 Te, In shares faces with 2 In, edges with 8 In, and corners with 22 In (In–Te–In 60 to 180°).", "Started from a learned potential's guess instead, DFT relaxes the crystal into another form, which isn't clearly lower.", "No moments survive from a start with parallel spins."], "on_the_method": {"known_error": "On compounds with a large volume per atom in our tests, it missed measured formation enthalpies by 0.06 eV per atom and volumes by 1.7% on average. Its competing phases and elements may have used any of our builds. Put on one zero, their energies agreed within 0.13 meV per atom in nine of ten, but about one magnetic run in fifty ended in another state."}}, "run_times": {"relaxation_and_ground_state": ["The learned potential PET-MAD, first guess at the structure, which DFT may not use (8 atoms): 9 s on 4 vCPUs (AMD EPYC).", "r²SCAN+rVV10 single point, 6 runs (8 atoms): from 8 s (175 k-points, light settings) to 19 s (4×4×4 k-mesh, spin-polarised) on 4 vCPUs (Intel Xeon), summing to 78 s.", "r²SCAN+rVV10 relaxation, 4 runs (8 atoms): from 12 s (252 k-points, 5 steps) to 19 s (576 k-points, 5 steps) on 16 vCPUs (Intel Xeon), summing to 57 s.", "r²SCAN+rVV10 relaxation, 2 runs (8 atoms, 80 k-points): 9 s (3 steps) and 12 s (4 steps) on 4 vCPUs (Intel Xeon).", "r²SCAN+rVV10 single point with band energies (8 atoms, 252 k-points, bands at 102 k-points): 4 s on 16 vCPUs (AMD EPYC).", "r²SCAN+rVV10 single point with density of states (8 atoms, 5×5×5 k-mesh, 10×10×10 k-mesh for the density of states): 16 s on 4 vCPUs (Intel Xeon).", "r²SCAN+rVV10+SOC single point with density of states (8 atoms, 5×5×5 k-mesh, 10×10×10 k-mesh for the density of states): 24 s on 16 vCPUs (Intel Xeon).", "Together these used 31 vCPU-minutes."]}}